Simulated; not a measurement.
{"formula": "CaGa2O4", "space_group": "P2_1/c", "property": "point defect", "of": {"defect": "Ga on Ca's site", "site": ["Ca", "4e", 0.4615, 0.236, 0.1468]}, "method": {"name": "HSE06 supercell at one k-point, with the atoms held where r²SCAN left them after a search in PBEsol, and corrected for its size", "program": "VASP 6.6.1, with our DFT code for the band gap and the permittivities, and pydefect 0.10.1 for the correction", "known_error": "This sort of defect wasn't checked systematically, but donors' levels deeper than 0.1 eV were 0.3 eV from measured ones on average, and anion vacancies' 0.5 eV."}, "notes": ["Charges from +1 to −1 were calculated, in a supercell of 112 atoms whose images lie 11.9 Å apart. There, at one mean-value k-point, away from Γ, VASP relaxed twelve defect structures with PBEsol, and then, with r²SCAN, the best at each charge that the defect held. A relaxation stops, often at its first step in the second functional, once it is predicted to gain under 4 meV more in the first or 8 meV in the second, and that gain is counted. One that runs out of steps may have up to 50 meV left. The size correction (after Kumagai and Oba) uses a static permittivity of 9.2 to 11.5 by axis. Of two sites it is on the one that is lowest at a charge of +1, by 0.27 eV in PBEsol. Its other charges were started only there, and on another site its levels may differ.", "Only the nearest neighbours are listed, so longer bonds may be left out.", "The remaining notes are on the crystal's structure and ground state.", "The gap in r²SCAN is typically 20 to 30% too narrow, by our tests."], "caution": "Some of these results are doubtful; see the notes after them.", "values": {"host_band_gap_eV": 4.88, "stable_charges": [1, -1], "further_charges_may_be_stable": true, "transition_levels": [{"charges": "+1/-1", "above_valence_band_eV": 4.0, "below_conduction_band_eV": 0.89}]}, "structure": {"cell": {"a": 7.967, "b": 8.807, "c": 10.588, "beta": 94.86}, "sites": [["Ca", "4e", -0.0009, 0.2127, 0.1297], ["Ca", "4e", 0.4615, 0.236, 0.1468], ["Ga", "4e", 0.1749, 0.554, 0.1392], ["Ga", "4e", 0.2356, 0.059, 0.3698], ["Ga", "4e", 0.2898, 0.6096, 0.6177], ["Ga", "4e", 0.3011, 0.0951, 0.8907], ["O", "4e", 0.029, 0.5285, 0.825], ["O", "4e", 0.1362, 0.7426, 0.0702], ["O", "4e", 0.2085, 0.0703, 0.044], ["O", "4e", 0.2317, 0.2454, 0.2856], ["O", "4e", 0.2753, 0.0848, 0.5411], ["O", "4e", 0.2752, 0.587, 0.303], ["O", "4e", 0.3723, 0.5633, 0.7819], ["O", "4e", 0.4871, 0.6639, 0.5525]], "relaxed_in": "r²SCAN", "starting_structure": "a measured one from the Crystallography Open Database"}, "ground_state": {"method": "r²SCAN", "program": "our DFT code", "energy_above_hull_meV_per_atom": 1, "magnetic_order": "none"}, "notes_on_the_results": {"notes": ["VASP then ran HSE06 on three of the defect's structures and on the perfect cell, with the atoms held. Those are the states that were stable in r²SCAN or might become so, and the hybrid hasn't tested any other charge. The valence-band top is the perfect cell's highest level, moved by r²SCAN's step from its k-point to the true top, and the gap of 4.9 eV is HSE06's by our DFT code.", "As the Fermi level rises through the gap, the defect's charge goes from +1 to −1. (+1/−1) lies 4.00 eV above the valence-band top and 0.89 eV below the conduction-band bottom. It takes more than one electron at once, but there the charge 0 lies 0.01 eV higher, so near that a negative U isn't shown.", "Counting from the valence-band top, the study from r²SCAN's energies, in the same gap, has (+1/−1) at 3.98 eV.", "At a charge of +1, it has 5 O at 1.91 to 2.16 Å, where Ca had 6 O at 2.27 to 2.65 Å (of which 1 O is now 3.07 Å away). At a charge of −1, it has 3 O at 2.16 to 2.27 Å, where Ca had 6 O at 2.27 to 2.65 Å (of which 3 O are now 2.80 to 3.09 Å away).", "HSE06 often makes so wide a gap too narrow, by a few tenths of an eV or, in the widest, by over 2 eV, so levels may lie further from one edge or both than is given, and one just inside the true gap may be missed.", "Another form of this crystal is 3 meV per atom lower, so this one may be unstable to a distortion that this supercell can't hold."]}, "run_times": {"this_property": ["Our DFT code, r²SCAN single point (56 atoms, 18 k-points): 14 s on 16 vCPUs (AMD EPYC).", "Our DFT code, HSE06 single point (56 atoms, 8 k-points): 2.6 min on 32 vCPUs (AMD EPYC).", "Our DFT code, r²SCAN single point with band energies (56 atoms, 36 k-points, bands at 4 k-points): 22 s on 16 vCPUs (AMD EPYC).", "Our DFT code, r²SCAN DFPT Γ-point phonons, permittivity and Born charges with their ground state (56 atoms, 18 k-points, further k-points of its own for the field's response): 12 min on 16 vCPUs (AMD EPYC).", "pydefect, finite-size charge corrections, 13 runs: 2 to 3 s each on 4 vCPUs (AMD EPYC), summing to 35 s.", "Its runs, timed or not, include those on the perfect crystal, and the semilocal search for the defect's structures."]}}